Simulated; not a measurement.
{"material": "perovskite SmAlO₃, stress-free", "wanted": "its permittivity, soft modes and gap, as a capacitor's dielectric", "series": ["perovskite AAlO₃, stress-free: A changes", "perovskite SmMO₃, stress-free: M changes"], "method": "Plane-wave PAW DFT in VASP 6.6.1 (a patched build, r10), at 0 K and without spin, in a neutral periodic cell, Sm₄Al₄O₁₂. It has a cutoff of 600 eV, mostly the GW potentials, a correction for Pulay stress, and 16 k-points, moved a quarter of a step off Γ. The 4f shell of Sm is held in the core. The learned potential PET-MAD searched for distortions from 34 shaken starts, and PBEsol relaxed its lowest minimum. Each functional relaxed the atoms and the lattice itself, and went on downhill wherever a vibration at Γ was unstable, alone or with a strain, whose stiffness was taken from the learned potential. So only distortions with this cell's period were tried. Force constants are by central differences: along all 57 directions in PBEsol, and along the soft and polar ones (7 in r²SCAN+rVV10 and 7 in the LDA) in the others, with PBEsol's between the rest. Optical permittivities and Born charges are by perturbation theory, which VASP doesn't have for meta-GGAs. So each permittivity that is labelled r²SCAN+rVV10 has that functional's structure and forces, but PBEsol's optical part and Born charges on that structure. For fields of 1 MV/cm, the atoms are relaxed at fixed strain under the field's forces on their zero-field Born charges, with the symmetry that the field leaves. Gaps are on a finer mesh through Γ. A hybrid's is for the r²SCAN+rVV10 structure, as PBEsol's gap there plus the hybrid's change from it on a coarse mesh. The dielectric-dependent hybrid is PBE0 with its share of exact exchange set to 1 over PBEsol's mean optical permittivity there.", "definitions": "Permittivities are relative and at fixed strain, for one domain with classical ions at 0 K, and have no part from moving walls, hopping defects or carriers. a, b and c are the conventional axes of the ideal perovskite structure, as this cell deforms them. Where it shears them, values along a, b and c are along the three perpendicular directions that lie nearest to them. A mean is a third of the trace. A numerical range is for every force constant being 0.1 eV/Å² stiffer or softer, and a permittivity is given as over a value where a direction that carries a dipole is too flat to resolve. The permittivity between two fields is the change in electric displacement over the change in field, each applied to the relaxed cell. An axis's soft mode is the lowest transverse vibration that gives at least a tenth of the ions' permittivity along it, or else the one that gives most. Where several give about a tenth, a slight change in the forces can change which that is. A negative frequency is an imaginary one. A polar distortion is one that allows a polarisation which the ions on their ideal sites wouldn't, and may be only a dopant's off-centring. Shifts are from the nearest ideal sites, less the anions' mean shift. Their polarisation has no part from the electrons, and includes that of the atoms that move around a dopant or vacancy, which isn't ferroelectricity. Space groups hold within 0.012 Å, and coordinations are Hoppe's effective ones. A cell's framework is the bonds of the cations on Al's sites, up to 1.3 times each one's mean length. The cell counts as its phase while it keeps most of the ideal framework's bonds, gains few others, and keeps roughly its shape, so it may be tilted, distorted, or rebuilt around a dopant.", "known_errors": ["Against measurements, where the first method is judged by marks that were set beforehand. In these checks alone, a cell with any polar distortion counts as having a 1/ε of 0, since none of the measured crystals is ferroelectric.", "1/ε of zirconates, hafnates, scandates and like perovskites at room temperature, in r²SCAN+rVV10, PBEsol and the LDA: 22 values are off by a mean 10%, 13% and 11%, or with signs −2.5%, −8% and −2.3% (mark 20%). That passes.", "1/ε between undoped oxides or their axes, in r²SCAN+rVV10, PBEsol and the LDA: 20 changes are off by 23%, 24% and 26% of their mean size (mark 50%); the sign is right in 20, 20 and 20 of 20 (mark 80%). That passes. Scored again afterwards, with each polar cell's own permittivity: 20 changes are off by 24%, 26% and 26% of their mean size; the sign is right in 20, 19 and 20 of 20.", "The permittivity in a field has no check against measurements for such oxides.", "Undoped oxides' soft modes at room temperature, in r²SCAN+rVV10, PBEsol and the LDA: 11 values are off by a mean 17%, 27% and 15%, or with signs −14%, −27% and −9% (mark 15%). That misses.", "Undoped oxides' lattice constants at room temperature, in r²SCAN+rVV10, PBEsol and the LDA: 12 values are off by a mean 0.2%, 0.3% and 1.2%, or with signs −0.2%, −0.3% and −1.2% (mark 0.5%). That passes.", "Undoped oxides' optical permittivity, which for the first method is PBEsol's on its structure, in r²SCAN+rVV10, PBEsol and the LDA: 7 values are off by a mean 15%, 16% and 15%, or with signs 15%, 16% and 15% (mark 10%). That misses.", "Undoped oxides' gaps, mostly optical ones, in HSE06, the dielectric-dependent hybrid, r²SCAN+rVV10, PBEsol and the LDA: 18 values are off by a mean 8%, 6%, 29%, 42% and 40%, or with signs −2.6%, 3.0%, −29%, −42% and −40% (mark 10%); 11 changes are off by 38%, 20%, 38%, 48% and 43% of their mean size (mark 50%); the sign is right in 10, 11, 10, 9 and 10 of 11 (mark 80%). That passes.", "A ferroelectric cell's permittivity is that of one frozen domain. So a dopant or strain that makes it more polar can lower it here, and yet raise it at room temperature, by bringing the Curie point nearer. No such permittivity has a check against measurements.", "A finer k-mesh moved a soft mode's force constant by up to 0.1 eV/Å² in rutile, anatase and SrTiO₃, which is about 3% of a permittivity of 100, and 30% of one of 1,000. Equivalent axes can differ by as much. Four cases were repeated whole on finer meshes, which moved their gaps by under 1%.", "In the first 63 repeats in Quantum ESPRESSO, with other potentials, PBEsol's 1/ε differed by a median 3%. Soft crystals differed more: KTaO₃'s permittivity was about 330 here and 2,500 there, and BaO's 109 and 75.", "The learned potential slightly favours polar forms. Of the first 135 cells that were searched again from another seed, two ended lower, by 1 and 4 meV per formula unit. "], "static_permittivity_along_a_b_c": {"r²SCAN+rVV10": [20.3, 20.3, 18.4], "PBEsol": [19.6, 19.6, 18.1], "LDA": [19.0, 19.0, 17.4]}, "mean_static_permittivity": {"r²SCAN+rVV10": 19.7, "PBEsol": 19.1, "LDA": 18.5}, "principal_static_permittivities": {"r²SCAN+rVV10": [18.4, 18.6, 22.1], "PBEsol": [18.1, 18.8, 20.5], "LDA": [17.4, 17.9, 20.1]}, "optical_permittivity_along_a_b_c": {"PBEsol on the r²SCAN+rVV10 structure": [4.52, 4.52, 4.37], "PBEsol": [4.46, 4.46, 4.32], "LDA": [4.46, 4.46, 4.31]}, "along b (the most polarisable axis in PBEsol)": {"static_permittivity's_numerical_range": {"r²SCAN+rVV10": [20.2, 20.5], "PBEsol": [19.5, 19.8], "LDA": [18.8, 19.2]}, "permittivity_between_fields_of_±1_MV_per_cm": {"r²SCAN+rVV10": 20.4, "PBEsol": 19.6, "LDA": 18.9}, "polarisation_gained_in_each_field_uC_per_cm2": {"r²SCAN+rVV10": [1.72, 1.72], "PBEsol": [1.64, 1.64], "LDA": [1.59, 1.59]}, "energy_stored_in_each_field_J_per_cm3": {"r²SCAN+rVV10": [0.86, 0.86], "PBEsol": [0.82, 0.82], "LDA": [0.79, 0.79]}}, "soft_mode_along_a_b_c_per_cm": {"r²SCAN+rVV10": [189, 189, 204], "PBEsol": [198, 198, 205], "LDA": [202, 202, 212]}, "its_share_of_the_ions'_permittivity": {"r²SCAN+rVV10": [0.38, 0.38, 0.68], "PBEsol": [0.34, 0.34, 0.65], "LDA": [0.35, 0.35, 0.65]}, "the_cell's_lowest_and_highest_optical_vibration_per_cm": {"PBEsol": [87, 740]}, "gap_eV": {"r²SCAN+rVV10": 4.99, "PBEsol": 4.73, "LDA": 4.63, "HSE06": 5.98, "dielectric-dependent hybrid": 6.5}, "dielectric-dependent_hybrid's_share_of_exact_exchange": 0.224, "space_group": {"r²SCAN+rVV10": "Pnma", "PBEsol": "Pnma", "LDA": "Pnma"}, "a_b_c_A": {"r²SCAN+rVV10": [3.73, 3.73, 3.725], "PBEsol": [3.735, 3.735, 3.729], "LDA": [3.703, 3.703, 3.696]}, "angles_deg": {"r²SCAN+rVV10": [90.0, 90.0, 89.9], "PBEsol": [90.0, 90.0, 90.3], "LDA": [90.0, 90.0, 90.1]}, "volume_per_formula_unit_A3": {"r²SCAN+rVV10": 51.81, "PBEsol": 52.02, "LDA": 50.67}, "mean_polar_shift_of_Al_along_a_b_c_A": {"r²SCAN+rVV10": [0.0, 0.0, 0.0], "PBEsol": [0.0, 0.0, 0.0], "LDA": [0.0, 0.0, 0.0]}, "mean_angle_at_the_anions_that_join_octahedra_deg": {"r²SCAN+rVV10": 159.9, "PBEsol": 157.8, "LDA": 158.5}, "what_explains_them_in_r²SCAN+rVV10": {"by_element": {"Sm": {"mean_bond_A": 2.493, "shortest_bond_A": 2.329, "coordination": 8.8, "largest_shift_A": 0.14, "mean_PBEsol_born_charge_along_a_b_c_e": [4.22, 4.22, 3.96]}, "Al": {"mean_bond_A": 1.893, "shortest_bond_A": 1.89, "coordination": 6.0, "largest_shift_A": 0.0, "mean_PBEsol_born_charge_along_a_b_c_e": [2.91, 2.91, 2.95]}, "O": {"largest_shift_A": 0.35, "mean_PBEsol_born_charge_along_a_b_c_e": [-2.38, -2.38, -2.3]}}, "framework's_bonds": {"ideal": 24, "lost": 0, "new": 0}, "valence_edge": {"over_the_mean_potential_at_the_oxygen_cores_eV": 121.76, "elements'_shares": {"O": 0.93, "Sm": 0.07}}, "conduction_edge": {"over_the_mean_potential_at_the_oxygen_cores_eV": 126.76, "elements'_shares": {"Sm": 0.83, "O": 0.17}}}, "r²SCAN+rVV10_structure": {"cell_A": [[3.733, 3.733, 0.0], [3.726, -3.726, 0.0], [0.0, 0.0, -7.45]], "fractional_positions": {"Sm": "0.9936 0.0249 0.5000; 0.0064 0.9751 0.0000; 0.5064 0.5249 0.5000; 0.4936 0.4751 0.0000", "Al": "0.0000 0.5000 0.7500; 0.0000 0.5000 0.2500; 0.5000 0.0000 0.7500; 0.5000 0.0000 0.2500", "O": "0.0665 0.4914 0.5000; 0.9335 0.5086 0.0000; 0.2264 0.2257 0.7854; 0.4335 0.9914 0.5000; 0.2264 0.2257 0.2146; 0.5665 0.0086 0.0000; 0.2736 0.7257 0.7854; 0.2736 0.7257 0.2146; 0.7264 0.2743 0.7146; 0.7736 0.7743 0.7146; 0.7264 0.2743 0.2854; 0.7736 0.7743 0.2854"}}, "run_times": ["a search with the learned potential PET-MAD, 3 runs (10 to 20 atoms): 32 to 122 s each on 16 vCPUs (AMD EPYC, Intel Xeon).", "PBEsol relaxation in VASP, 6 runs (10 to 20 atoms): 33 to 206 s each on 16 vCPUs (AMD EPYC, Intel Xeon).", "PBEsol forces on displaced atoms in VASP, 2 runs (20 atoms): 187 to 374 s each on 16 vCPUs (AMD EPYC, Intel Xeon).", "r²SCAN+rVV10 relaxation in VASP, 3 runs (10 to 20 atoms): 282 to 436 s each on 16 vCPUs (AMD EPYC, Intel Xeon).", "PBEsol permittivity and Born charges by perturbation theory in VASP, 2 runs (20 atoms): 262 to 298 s each on 16 vCPUs (AMD EPYC).", "r²SCAN+rVV10 forces on displaced atoms in VASP, 2 runs (20 atoms): 443 to 495 s each on 16 vCPUs (AMD EPYC).", "r²SCAN+rVV10 relaxation under constant forces in VASP (20 atoms): 414 s on 16 vCPUs (AMD EPYC).", "r²SCAN+rVV10 levels on a fine mesh in VASP (20 atoms): 118 s on 16 vCPUs (Intel Xeon).", "PBEsol relaxation under constant forces in VASP (20 atoms): 87 s on 16 vCPUs (AMD EPYC).", "PBEsol levels on a fine mesh in VASP, 4 runs (10 to 20 atoms): 52 to 102 s each on 16 vCPUs (AMD EPYC, Intel Xeon).", "LDA relaxation in VASP, 3 runs (10 to 20 atoms): 41 to 140 s each on 16 vCPUs (AMD EPYC, Intel Xeon).", "LDA forces on displaced atoms in VASP (20 atoms): 232 s on 16 vCPUs (AMD EPYC).", "LDA permittivity and Born charges by perturbation theory in VASP (20 atoms): 167 s on 16 vCPUs (Intel Xeon).", "LDA relaxation under constant forces in VASP (20 atoms): 107 s on 16 vCPUs (AMD EPYC).", "LDA levels on a fine mesh in VASP (20 atoms): 62 s on 16 vCPUs (AMD EPYC).", "HSE06 single point in VASP, 3 runs (10 to 20 atoms): 187 to 299 s each on 32 vCPUs (AMD EPYC).", "dielectric-dependent hybrid single point in VASP (20 atoms): 215 s on 32 vCPUs (Intel Xeon)."]}